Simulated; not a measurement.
{"formula": "Cs4BaP6O18", "space_group": "P31c", "property": "effective masses", "method": {"name": "r²SCAN without spin–orbit coupling or phonons, as the bare bands' conductivity masses, averaged over each edge's carriers at 300 K", "program": "The DFT code and BoltzTraP2 26.3.1", "known_error": "We have no test on bands as narrow as its holes', whose masses depend strongly on the functional, and whose real carriers often hop as small polarons, while in our tests the electrons' masses of 12 semiconductors were 8% off HSE06's."}, "notes": ["A carrier's mass is the harmonic mean over directions.", "The distance to the next band is the least at one k-point, among the states within 0.1 eV of the edge.", "A density-of-states mass gives the effective density of states at 300 K, and can lie under the conductivity mass where a band isn't parabolic.", "The remaining notes are on the crystal's structure and ground state.", "The gap in r²SCAN is typically 20 to 30% too narrow, by our tests."], "structure": {"cell": {"a": 11.588, "c": 9.12}, "sites": [["Cs", "2b", "1/3", "2/3", 0], ["Cs", "6c", 0.0075, 0.2368, 0.2396], ["Ba", "2b", "1/3", "2/3", 0.491], ["P", "6c", 0.0049, 0.5501, 0.7591], ["P", "6c", 0.0249, 0.7161, 0.5067], ["O", "6c", 0.0191, 0.6769, 0.1707], ["O", "6c", 0.0438, 0.8363, 0.9762], ["O", "6c", 0.0469, 0.6233, 0.9169], ["O", "6c", 0.1242, 0.5474, 0.7038], ["O", "6c", 0.1253, 0.5494, 0.2696], ["O", "6c", 0.1718, 0.7815, 0.4889]], "relaxed_in": "r²SCAN", "starting_structure": "a calculated one from the Materials Project"}, "values": {"electron_mass_mₑ": 0.51, "electron_masses_by_direction_mₑ": {"in the ab plane": 0.52, "along c": 0.51}, "electron_density_of_states_mass_mₑ": 0.51, "effective_density_of_conduction_states_at_300_K_per_cm3": 9e+18, "conduction_bottom_at": "Γ", "distance_to_the_next_conduction_band_eV": 1.16, "hole_mass_mₑ": 30, "hole_masses_by_direction_mₑ": {"in the ab plane": 33, "along c": 26}, "hole_density_of_states_mass_mₑ": 16, "effective_density_of_valence_states_at_300_K_per_cm3": 1.6e+21, "valence_top_at": "Γ", "distance_to_the_next_valence_band_eV": 0.0}, "ground_state": {"method": "r²SCAN", "program": "dft", "energy_above_hull_meV_per_atom": 0, "magnetic_order": "none"}, "notes_on_the_results": {"notes": ["Two bands meet at the valence top, to within 5 meV."]}, "run_times": {"this_property": ["r²SCAN single point with band energies, 5 runs (58 atoms, 12 k-points): from 24 s (bands at 14 k-points) to 7.9 min (bands at 320 k-points) on 16 vCPUs (AMD EPYC), summing to 17 min.", "BoltzTraP2, band interpolation and Boltzmann transport (58 atoms, 19 bands, 89 irreducible k-points): 7 s on 4 vCPUs (Intel Xeon).", "Together these used 4.6 vCPU-hours."]}}